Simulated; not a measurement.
{"formula": "BaAg2SnSe2S2", "space_group": "C2", "property": "infrared spectrum", "method": {"name": "r²SCAN+rVV10, from the harmonic vibrations at Γ and the Born charges, with the response to a field in r²SCAN", "program": "dft", "known_error": "In our tests of r²SCAN on 200 measured infrared and Raman lines of 41 crystals, half of the frequencies were within 1.6% and nine in ten within 7%, soft ones worst, but no intensity was compared with a measurement."}, "notes": ["By symmetry, the optical modes are 9A + 12B, seen in both Raman and infrared spectra.", "Only a few kinds of bond are examined in naming a mode's motion, so it may also stretch others.", "The lines are at their harmonic, transverse frequencies. Stability away from Γ wasn't calculated. Intensities are areas, averaged over directions and for a mole of the formula as it's written. A relative one has the largest as 100. Brackets give the direction of the field that is absorbed. Only the main shares of the kinetic energy are given.", "The values leave out spin–orbit coupling.", "The remaining notes are on the crystal's structure and ground state.", "r²SCAN+rVV10 puts Cu's and Ag's filled d levels too high, so such a compound's gap is typically 0.6 to 1.1 eV too narrow, and can close."], "caution": "Some of these results are doubtful; see the notes after them.", "structure": {"cell": {"a": 9.968, "b": 8.215, "c": 7.001, "beta": 132.87}, "sites": [["Ag", "2a", 0, 0, 0], ["Ag", "2a", 0, 0.3648, 0], ["Ba", "2b", 0, 0.6959, 0.5], ["Sn", "2b", 0, 0.2025, 0.5], ["Se", "4c", 0.2031, 0.0254, 0.9035], ["S", "4c", 0.1897, 0.369, 0.4825]], "relaxed_in": "r²SCAN+rVV10", "starting_structure": "a calculated one from the Open Quantum Materials Database"}, "values": {"infrared_active_lines": 21, "strongest_line_cm-1": 227, "its_intensity_km_per_mol": 374, "total_intensity_km_per_mol": 1597, "highest_polar_longitudinal_frequency_cm-1": 365, "lines": [{"frequency_cm-1": 32, "symmetry": "B (⊥ b)", "relative_intensity": 4, "raman_active": true, "kinetic_energy": "Ag 79%"}, {"frequency_cm-1": 45, "symmetry": "B (⊥ b)", "relative_intensity": 2, "raman_active": true, "kinetic_energy": "Ba 50%, Ag 19%, Se 19%"}, {"frequency_cm-1": 48, "symmetry": "A (∥ b)", "relative_intensity": 1, "raman_active": true, "kinetic_energy": "Ag 67%, Ba 17%"}, {"frequency_cm-1": 54, "symmetry": "B (⊥ b)", "relative_intensity": 1, "raman_active": true, "kinetic_energy": "Ag 42%, Ba 26%, Se 20%"}, {"frequency_cm-1": 65, "symmetry": "A (∥ b)", "relative_intensity": 0, "raman_active": true, "kinetic_energy": "Ag 100%"}, {"frequency_cm-1": 71, "symmetry": "B (⊥ b)", "relative_intensity": 19, "raman_active": true, "kinetic_energy": "Ag 41%, Sn 22%, Ba 21%"}, {"frequency_cm-1": 77, "symmetry": "B (⊥ b)", "relative_intensity": 2, "raman_active": true, "kinetic_energy": "Ag 52%, Sn 19%"}, {"frequency_cm-1": 93, "symmetry": "A (∥ b)", "relative_intensity": 9, "raman_active": true, "kinetic_energy": "Ba 46%, Sn 31%, Se 16%"}, {"frequency_cm-1": 107, "symmetry": "B (⊥ b)", "relative_intensity": 1, "raman_active": true, "kinetic_energy": "Sn 37%, Se 21%, Ag 18%"}, {"frequency_cm-1": 114, "symmetry": "B (⊥ b)", "relative_intensity": 22, "raman_active": true, "kinetic_energy": "Se 55%, Ba 26%"}, {"frequency_cm-1": 118, "symmetry": "A (∥ b)", "relative_intensity": 11, "raman_active": true, "kinetic_energy": "Se 76%"}, {"frequency_cm-1": 144, "symmetry": "B (⊥ b)", "relative_intensity": 32, "raman_active": true, "kinetic_energy": "S 88%"}, {"frequency_cm-1": 152, "symmetry": "A (∥ b)", "relative_intensity": 3, "raman_active": true, "kinetic_energy": "Se 96%"}, {"frequency_cm-1": 170, "symmetry": "A (∥ b)", "relative_intensity": 50, "raman_active": true, "kinetic_energy": "S 84%"}, {"frequency_cm-1": 200, "symmetry": "A (∥ b)", "relative_intensity": 6, "raman_active": true, "kinetic_energy": "S 94%", "motion": "stretches Ag–S"}, {"frequency_cm-1": 206, "symmetry": "B (⊥ b)", "relative_intensity": 21, "raman_active": true, "kinetic_energy": "Ag 51%, Se 47%"}, {"frequency_cm-1": 218, "symmetry": "A (∥ b)", "relative_intensity": 11, "raman_active": true, "kinetic_energy": "Se 71%, Sn 22%"}, {"frequency_cm-1": 227, "symmetry": "B (⊥ b)", "relative_intensity": 100, "raman_active": true, "kinetic_energy": "S 38%, Sn 25%, Se 22%", "motion": "stretches Ag–S"}, {"frequency_cm-1": 250, "symmetry": "B (⊥ b)", "relative_intensity": 0, "raman_active": true, "kinetic_energy": "Se 37%, S 36%, Sn 17%", "motion": "stretches Ag–S"}, {"frequency_cm-1": 337, "symmetry": "A (∥ b)", "relative_intensity": 37, "raman_active": true, "kinetic_energy": "S 87%", "motion": "stretches Sn–S"}, {"frequency_cm-1": 346, "symmetry": "B (⊥ b)", "relative_intensity": 95, "raman_active": true, "kinetic_energy": "S 79%, Sn 20%", "motion": "stretches Sn–S"}]}, "ground_state": {"method": "r²SCAN+rVV10", "program": "dft", "energy_above_hull_meV_per_atom": 6, "magnetic_order": "none"}, "notes_on_the_results": {"notes": ["The second strongest line, at 346 cm⁻¹, is 95% as strong as the strongest, so a small error could make them change places.", "The Born charges, as means over directions and each element's atoms, are 1.05 for Ag, 2.82 for Ba, 3.04 for Sn, −1.84 for Se and −2.14 for S. A line's dipole needn't follow from the mean Born charges, since their principal values run from 0.42 to 1.45 for Ag, from −2.39 to −1.38 for Se and from −2.69 to −1.69 for S."]}, "run_times": {"this_property": ["r²SCAN+rVV10 finite-difference Γ-point phonons with their ground state (8 atoms, 5×5×5 k-mesh): 3.4 min on 16 vCPUs (Intel Xeon).", "r²SCAN DFPT permittivity and Born charges with their ground state (8 atoms, 5×5×5 k-mesh, further k-points of its own for the field's response): 64 s on 16 vCPUs (Intel Xeon).", "Together these used 71 vCPU-minutes."]}}